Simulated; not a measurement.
{"formula": "MgIr6Ga5", "space_group": "Cmmm", "property": "Mössbauer parameters", "of": {"nucleus": "193Ir"}, "method": {"name": "r²SCAN", "program": "dft", "known_error": "These runs use's own PAW data, which differ from the ground state's."}, "notes": ["Spin–orbit coupling is left out, which can move the gradients at and beside Ir. In our tests it moved some heavy elements' by next to nothing, and Bi's in Bi₂Se₃ by over half.", "Where the asymmetry is near 1, the signs and Vzz's axis say little."], "caution": "Some of these results are doubtful; see the notes after them.", "values": {"sites": {"Ir1": {"isomer_shift_mm_per_s": -1.03, "quadrupole_splitting_mm_per_s": -0.38, "Vzz_1e21_V_per_m2": -2.2, "asymmetry": 0.87, "Vzz_axis": "along c"}, "Ir2": {"isomer_shift_mm_per_s": -1.15, "quadrupole_splitting_mm_per_s": 0.26, "Vzz_1e21_V_per_m2": 1.56, "asymmetry": 0.65, "Vzz_axis": "at 81° to its shortest bond (to Ga)"}}, "mean_isomer_shift_mm_per_s": -1.11}, "structure": {"cell": {"a": 4.281, "b": 12.844, "c": 6.055}, "sites": [["Mg", "2a", 0, 0, 0], ["Ir", "4l", 0, 0.5, 0.259], ["Ir", "8n", 0, 0.1702, 0.2518], ["Ga", "2d", 0, 0, 0.5], ["Ga", "4i", 0, 0.3382, 0], ["Ga", "4j", 0, 0.3337, 0.5]], "relaxed_in": "r²SCAN", "starting_structure": "a calculated one from the Alexandria database"}, "ground_state": {"method": "r²SCAN", "program": "dft", "energy_above_hull_meV_per_atom": 0, "magnetic_order": "none"}, "notes_on_the_results": {"notes": ["The parameters are for atoms at rest. Velocities are for the γ ray of 73 keV. The splitting has the sign of eQVzz, for the ground level's tabulated quadrupole moment Q of +751 mb (Stone, IAEA, INDC(NDS)-0833, 2021). A site's number counts its element's sites in the structure's order.", "At Ir2, a coarser mesh of k-points changes the quadrupole splitting by 0.03 mm/s.", "By Löwdin's projections in the DFT code, Ir1's d orbitals hold 8.24 electrons, and dxy + dx²−y² − (dxz + dyz)/2 − dz² is 0.00, with z along the axis of Vzz; Ir2's d orbitals hold 8.19 electrons, and dxy + dx²−y² − (dxz + dyz)/2 − dz² is +0.03, with z along the axis of Vzz. These counts move charge from anions to cations, so they compare only between sites with like neighbours, and to about 0.03 electron. A positive imbalance makes Vzz more positive, but uneven p orbitals, which aren't counted, often outweigh it.", "The isomer shift is against Ir metal, from the density at the nucleus by a straight line that is fitted to the measured shifts of 7 sites. So few sites make the known error itself unsure, and five of them are complex ions, which we calculated in salts of our own choice."]}, "run_times": {"this_property": ["r²SCAN single point with electric field gradients (12 atoms, 1,050 k-points): 83 s on 4 vCPUs (Intel Xeon).", "r²SCAN single point with electric field gradients on a coarser k-mesh as a check (12 atoms, 540 k-points): 41 s on 4 vCPUs (Intel Xeon).", "r²SCAN single point (12 atoms, 540 k-points): 44 s on 4 vCPUs (AMD EPYC).", "Together these used 11 vCPU-minutes."]}}